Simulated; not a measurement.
{"defect": "a vacancy of O", "place": "6.1 Å into the amorphous SiO₂ from interface 1, monolayer MoS₂ under amorphous SiO₂", "stack": "amorphous SiO₂ on monolayer MoS₂", "series": ["the O vacancy in a stack of amorphous SiO₂ on monolayer MoS₂, by its depth at interface 1, monolayer MoS₂ under amorphous SiO₂"], "model": "The clean cell has 183 atoms and is 12.7 × 11.0 Å in the plane. It repeats 6 Å of monolayer MoS₂ and 16 Å of amorphous SiO₂, with no vacuum. The periodic stack alternates unstrained monolayer MoS₂ with amorphous SiO₂, whose outermost O atoms are 14 Å apart, across van der Waals gaps. The oxide's faces have 2.9 hydroxyl groups per nm². The oxide was melted and quenched alone, between flat walls, on the learned potential NEP89, and then annealed on the learned potential PET-MAD, while a restraint kept the film from polarising along the normal. This one was chosen from 8 that r²SCAN+rVV10 relaxed, by their energies, gaps, built-in fields and odd coordinations. r²SCAN+rVV10 aged it by keeping whichever of 84 local disturbances lowered it, and relaxed its atoms and its period. It is one model of many possible local structures.", "method": "Plane-wave PAW DFT in our DFT code, with waves that fade out about a cutoff of 510 eV and end at 561, the one k-point (¼, ¼, ¼) and 0.01 eV of Gaussian smearing. The meta-GGA r²SCAN and the screened hybrid HSE06 each relaxed all the atoms, at a fixed lattice. In this stack r²SCAN has rVV10 and HSE06 has D3(BJ), and the others have no dispersion. In the model that corrects for periodic images, the sheet has its bulk crystal's permittivities over one layer's spacing, and a further 0.6 Å of vacuum, with smoothed edges, parts it from the insulator on each side. That width was fitted to the far atoms' potentials in 58 charged states of such stacks with glasses, and in five with h-BN. The learned potential PET-MAD, which knows no charge, relaxed 48 starts near this site and proposed 12 forms. Rough neutral single points, and then the relaxed states' orbitals, suggested which charges could be stable with the Fermi level between about -1.6 and 3.7 eV on HSE06's scale below. No charge past ±4 was tried, nor past ±2 in a cell that differs from the clean one only by an O atom or an added H. r²SCAN relaxed the likeliest forms, and some that were built by rule, with the charge +2, +1 or 0. In each charge that it held, it also relaxed any new form among the lowest two that another learned potential found from those forms and 32 or more distortions. That search had two rounds, whose starts and forms are counted together, repeats included. The second had more and other distortions, and handed up to twice as many forms to r²SCAN. HSE06 relaxed the lowest of them and further starts, with the charge +2, +1 or 0. Each charge's lowest state was then solved again, in every functional, with a free spin and a search for lower electronic states. A charge counts only if it stays at the defect. Its periodic images are removed by this study's own solution of Komsa and Pasquarello's model, with a Gaussian charge and a fitted dipole between layers of calculated permittivity, lined up at the far atoms. As a check, HSE06 relaxed each state again in a cell of twice the area, without that search. A layer's band edges are calculated apart, in the same functional on a k-mesh, and lined up by the potential at its inner atoms. They are the bulk material's, and lack a thin layer's confinement, though a monolayer's are those of the lone sheet. A crystal's have r²SCAN's shift from spin–orbit coupling, which nothing else has, and a glass's lie in the tails of its bands. No energy has vibrations or temperature.", "known_errors": "Against 10 measured levels of dangling bonds at Si and SiC under SiO₂, HSE06 was 0.58 eV off on average (28% of the gap). That failed our check, as it did no better between like cases than predicting no change. On Si its +1/0 levels were on average 0.31 eV too low (28%), and its 0/−1 levels 0.13 eV too high (12%). On SiC those of a C adatom over a second-layer C, which may not be the measured centre, were 2.01 eV too high (62%). Against 46 measured levels of main-group defects in bulk crystals, placed in the middle of such stacks' channels, HSE06 gave a value for 43, and was 0.13 eV off on average (7% of the gap). That missed our marks, but beat predicting no change between like cases. Against 24 measured levels of transition metals placed likewise, HSE06 was 0.18 eV off on average (13% of the gap). That passed our check. Against 9 measured levels in insulators, which are less surely assigned, HSE06 gave a value for 7, and was 0.54 eV off on average (8% of the insulator's calculated gap), mostly too low. That missed our marks, but beat predicting no change between like cases. Against 36 measured valence offsets at insulators, HSE06 was 0.73 eV off on average (36% of their size), mostly too low. That missed our marks, but beat predicting no change between like cases. HSE06's isotropic hyperfine couplings were a median of 22% from 9 measured ones. That missed our marks, but beat predicting no change between like cases. This stack's HSE06 barrier for holes from MoS₂ into amorphous SiO₂, as a mean over its interfaces, is 1.17 eV (30%) under one laboratory's measurement. A 4×4 k-mesh moved r²SCAN's formation energies of seven defects by up to 0.03 eV (about 1%) in a stack on Si that is 12 Å wide, and a Si vacancy's by 0.18 eV (about 5%) in one of 11 Å. The search for forms had one round unless the method says two, and it can miss a lower one, above all in a glass. After one round, a harder search put some charge over 0.1 eV lower in r²SCAN in 18 of 70 random defects, by 0.55 eV on average (19% of those formation energies) and up to 1.3. After two, a third round did so in 8 of 50 others, by 0.47 eV on average (23% of those formation energies) and up to 1.0. A state with fewer than two unpaired electrons had our DFT code's light search for lower electronic states, and its standard one lowered none of 180 such states. In 139 defects, VASP's r²SCAN levels on the same structures differed by 0.02 eV on average (0.8% of the first layer's HSE06 gap).", "notes": ["The defect may have further levels in its own layer's wider gap, since a charge whose orbital lies in the bands of monolayer MoS₂ can't be kept on it here."], "conventions": "Edges, levels and orbitals count from each functional's own valence edge of monolayer MoS₂, where that layer comes nearest to the defect. A formation energy has the Fermi level there, and exchanges atoms with O₂ molecules. Atoms keep their numbers in the clean stack. The near atoms' places count from the defect's centre, with z across the layers. Each is at its periodic image nearest that, so a bond may cross the cell's edge. An IAO charge is an atom's charge in our DFT code's intrinsic atomic orbitals. A distortion leaves out any shift of the whole sheet against the film.", "the_site_in_the_clean_stack_in_HSE06": {"atoms": [{"atom": "O155", "bonds_angstrom": ["Si 1.628", "Si 1.635"], "bond_angles_degrees": [124.7], "iao_charge": -0.92}], "distances_between_its_neighbours_angstrom": [2.89]}, "band_edges_eV": {"HSE06": {"monolayer MoS₂": {"valence": 0.0, "conduction": 2.12}, "amorphous SiO₂": {"valence": -2.73, "conduction": 4.74}}, "HISS": {"monolayer MoS₂": {"valence": 0.0, "conduction": 2.14}, "amorphous SiO₂": {"valence": -3.36, "conduction": 5.18}}, "TASK": {"monolayer MoS₂": {"valence": 0.0, "conduction": 1.76}, "amorphous SiO₂": {"valence": -2.35, "conduction": 6.15}}, "r²SCAN": {"monolayer MoS₂": {"valence": 0.0, "conduction": 1.73}, "amorphous SiO₂": {"valence": -2.1, "conduction": 4.14}}}, "lowest held charges as the Fermi level rises through the gap of monolayer MoS₂": {"HSE06": ["+2", "0"], "HISS": ["+2", "0"], "TASK": ["+2", "0"], "r²SCAN": ["+2", "0"]}, "charge_transition_levels": [{"charges": "+2/+1", "eV": {"HSE06": 0.65, "HISS": 0.76, "TASK": 0.5, "r²SCAN": 0.19}, "against monolayer MoS₂": {"in the gap": ["HSE06", "HISS", "TASK", "r²SCAN"]}, "in_HSE06": {"both_charges_can_be_the_lowest": false, "mass_weighted_distortion_angstrom_root_u": 5.7, "from the edges of monolayer MoS₂, eV": {"over_valence": 0.65, "under_conduction": 1.47}, "from the edges of amorphous SiO₂, eV": {"over_valence": 3.38, "under_conduction": 4.1}, "eV in a cell of twice the area": 0.49}}, {"charges": "+2/0", "eV": {"HSE06": 0.37, "HISS": 0.47, "TASK": 0.21, "r²SCAN": 0.06}, "against monolayer MoS₂": {"in the gap": ["HSE06", "HISS", "TASK", "r²SCAN"]}, "in_HSE06": {"both_charges_can_be_the_lowest": true, "mass_weighted_distortion_angstrom_root_u": 26.2, "note": "The two charges differ in their bonds, so the distortion and any relaxation energy include that rebonding, which may have a barrier.", "from the edges of monolayer MoS₂, eV": {"over_valence": 0.37, "under_conduction": 1.75}, "from the edges of amorphous SiO₂, eV": {"over_valence": 3.1, "under_conduction": 4.37}, "eV in a cell of twice the area": 0.37}}, {"charges": "+1/0", "eV": {"HSE06": 0.09, "HISS": 0.19, "TASK": -0.08, "r²SCAN": -0.08}, "against monolayer MoS₂": {"in the gap": ["HSE06", "HISS"], "under the valence edge": ["TASK", "r²SCAN"]}, "in_HSE06": {"both_charges_can_be_the_lowest": false, "mass_weighted_distortion_angstrom_root_u": 26.2, "note": "The two charges differ in their bonds, so the distortion and any relaxation energy include that rebonding, which may have a barrier.", "from the edges of monolayer MoS₂, eV": {"over_valence": 0.09, "under_conduction": 2.03}, "from the edges of amorphous SiO₂, eV": {"over_valence": 2.82, "under_conduction": 4.65}, "eV in a cell of twice the area": 0.24}}], "U = E(q+1) + E(q−1) − 2E(q), in eV, by q": {"+1": {"HSE06": -0.55, "HISS": -0.57, "TASK": -0.58, "r²SCAN": -0.27}}, "charge_states": [{"charge": "+2", "formation_energy_eV": {"HSE06": 5.11, "HISS": 5.11, "r²SCAN": 5.88}, "in_HSE06": {"net_spin_moment_mu_B": 0, "atoms": [{"atom": "Si64", "bonds_angstrom": {"O145": 1.591, "O120": 1.6, "O138": 1.617, "O113": 1.78}, "bond_angles_degrees": [101.5, 103.3, 108.2, 112.2, 115.4, 116.1], "iao_charge": 1.82, "iao_charge_in_the_clean_stack": 1.83}, {"atom": "Si56", "bonds_angstrom": {"O156": 1.548, "O136": 1.551, "O128": 1.551}, "bond_angles_degrees": [113.7, 117.2, 129.1], "iao_charge": 1.92, "iao_charge_in_the_clean_stack": 1.84}], "distances_across_the_defect_angstrom": {"Si64–Si56": 4.49}, "new_bonds_angstrom": {"Si64–O113": 1.78}, "largest_move_of_a_host_atom_angstrom": {"within 5 Å": 1.71, "beyond": 1.2}, "localised_orbitals": [{"eV": 2.17, "spin": "both", "filling": 0.0, "share_on_the_near_atoms": 0.47, "largest_shares": {"Si56": 0.23, "O156": 0.06, "O128": 0.06, "O136": 0.06}}], "included_correction_for_periodic_images_eV": 0.83, "near_atoms_angstrom": {"O138": [-1.18, 0.14, 0.63], "Si64": [-0.55, 1.23, 1.65], "O128": [1.64, 0.83, -1.69], "Si56": [0.79, -0.29, -2.35], "O113": [1.05, 0.84, 2.32], "O120": [-0.3, 2.58, 0.85], "Si76": [-2.82, -0.12, 0.41], "O156": [-0.62, 0.09, -2.84], "O151": [3.01, 0.88, 0.48], "O136": [1.52, -1.66, -2.43], "O132": [-0.1, -3.44, -0.34], "Si68": [2.55, 1.69, 1.78], "Si59": [3.14, 1.2, -1.11], "O145": [-1.42, 1.37, 2.98], "O173": [2.07, 3.18, 1.5], "Si72": [0.59, 3.86, 1.34], "Si66": [-3.01, 0.98, 3.17]}}, "change of HSE06's formation energy in a cell of twice the area, eV": 0.03}, {"charge": "+1", "formation_energy_eV": {"HSE06": 5.76, "HISS": 5.87, "r²SCAN": 6.07}, "in_HSE06": {"net_spin_moment_mu_B": 1, "atoms": [{"atom": "Si64", "bonds_angstrom": {"O145": 1.598, "O120": 1.6, "O138": 1.603, "O113": 1.779}, "bond_angles_degrees": [102.6, 103.0, 109.4, 110.8, 114.8, 116.1], "iao_charge": 1.82, "iao_charge_in_the_clean_stack": 1.83}, {"atom": "Si56", "bonds_angstrom": {"O156": 1.616, "O136": 1.62, "O128": 1.627}, "bond_angles_degrees": [104.5, 106.4, 116.5], "iao_charge": 1.39, "iao_charge_in_the_clean_stack": 1.84}], "distances_across_the_defect_angstrom": {"Si64–Si56": 4.02}, "new_bonds_angstrom": {"Si64–O113": 1.78}, "largest_move_of_a_host_atom_angstrom": {"within 5 Å": 1.76, "beyond": 0.98}, "hirshfeld_spins": {"Si56": 0.66}, "hyperfine_couplings_MHz": [{"atom": "Si56", "isotope": "Si-29", "isotropic": -1190.6, "principal_values": [-1307.4, -1132.3, -1132.2]}, {"atom": "O156", "isotope": "O-17", "isotropic": -95.4, "principal_values": [-111.1, -88.1, -86.8]}, {"atom": "O136", "isotope": "O-17", "isotropic": -90.7, "principal_values": [-108.6, -82.3, -81.1]}, {"atom": "O128", "isotope": "O-17", "isotropic": -56.8, "principal_values": [-81.3, -45.0, -44.0]}], "localised_orbitals": [{"eV": -0.36, "spin": "up", "filling": 1.0, "share_on_the_near_atoms": 0.76, "largest_shares": {"Si56": 0.47, "O128": 0.08}}], "included_correction_for_periodic_images_eV": 0.22, "near_atoms_angstrom": {"O138": [-1.18, 0.15, 0.64], "Si56": [0.77, -0.44, -1.8], "Si64": [-0.51, 1.24, 1.61], "O113": [1.09, 0.84, 2.25], "O156": [-0.54, -0.02, -2.65], "O120": [-0.24, 2.59, 0.79], "O128": [1.83, 0.78, -1.97], "Si76": [-2.81, -0.07, 0.37], "O151": [3.05, 0.89, 0.35], "O136": [1.57, -1.75, -2.33], "O132": [-0.12, -3.48, -0.38], "Si68": [2.62, 1.67, 1.66], "O145": [-1.38, 1.43, 2.93], "Si59": [3.2, 1.22, -1.27], "O173": [2.13, 3.18, 1.44], "Si72": [0.65, 3.85, 1.27], "Si66": [-2.97, 1.03, 3.12]}}, "change of HSE06's formation energy in a cell of twice the area, eV": -0.12}, {"charge": "0", "formation_energy_eV": {"HSE06": 5.85, "HISS": 6.06, "r²SCAN": 6.0}, "in_HSE06": {"net_spin_moment_mu_B": 0, "atoms": [{"atom": "Si64", "bonds_angstrom": {"O138": 1.619, "O120": 1.631, "O145": 1.643, "Si56": 2.416}, "bond_angles_degrees": [91.3, 102.5, 103.2, 105.4, 112.0, 140.7], "iao_charge": 1.36, "iao_charge_in_the_clean_stack": 1.83}, {"atom": "Si56", "bonds_angstrom": {"O156": 1.627, "O128": 1.633, "O136": 1.641, "Si64": 2.416}, "bond_angles_degrees": [97.2, 104.5, 104.8, 108.2, 109.7, 130.9], "iao_charge": 1.41, "iao_charge_in_the_clean_stack": 1.84}], "distances_across_the_defect_angstrom": {"Si64–Si56": 2.42}, "new_bonds_angstrom": {"Si56–Si64": 2.42}, "largest_move_of_a_host_atom_angstrom": {"within 5 Å": 0.61, "beyond": 0.76}, "localised_orbitals": [{"eV": -1.85, "spin": "both", "filling": 1.0, "share_on_the_near_atoms": 0.89, "largest_shares": {"Si64": 0.24, "Si56": 0.23, "O138": 0.12, "O128": 0.1}}], "included_correction_for_periodic_images_eV": 0.0, "near_atoms_angstrom": {"Si64": [-0.93, 1.04, 0.41], "Si56": [0.29, 0.13, -1.47], "O136": [0.96, -1.34, -1.7], "O145": [-1.31, 0.69, 1.97], "O138": [-2.34, 0.86, -0.37], "O128": [1.5, 1.19, -1.72], "O120": [-0.48, 2.61, 0.5], "O156": [-0.86, 0.4, -2.6], "O151": [2.66, 0.67, 0.56], "Si59": [2.94, 1.09, -0.99], "O113": [1.39, 0.88, 2.92], "Si68": [2.47, 1.55, 1.91], "O132": [-0.46, -3.57, -0.18], "Si76": [-3.74, 0.23, 0.11], "O173": [1.9, 3.02, 1.51], "Si72": [0.44, 3.69, 1.26], "Si66": [-2.74, 0.91, 2.71]}}, "change of HSE06's formation energy in a cell of twice the area, eV": 0.03}], "to_add_to_HSE06's_formation_energies_eV": {"with O from amorphous SiO₂ that is in equilibrium with the element Si": -4.3}, "agreement_of_the_functionals": {"formation_energies_of_one_sign": "3 of 3"}, "run_times": ["r²SCAN relaxation in our DFT code, 12 runs (182 to 183 atoms): 63 to 780 s each on 16 vCPUs (AMD EPYC, AMD EPYC 9755, AMD EPYC 9R45, Intel Xeon, Intel Xeon 6975P-C).", "search of the defect's forms with the learned potential PET-MAD, 2 runs (182 atoms): 237 to 303 s each on 16 vCPUs (AMD EPYC).", "r²SCAN single point with a search for lower states in our DFT code, 4 runs (182 to 183 atoms): 199 to 576 s each on 16 vCPUs (AMD EPYC, Intel Xeon).", "r²SCAN rough single points on the proposed forms in our DFT code, 2 runs (182 atoms): 93 s each on 16 vCPUs (AMD EPYC, Intel Xeon).", "relaxations with a learned potential, and not DFT, 6 runs (182 atoms): 5 to 14 s each on one shared H100.", "HSE06 relaxation in our DFT code, 4 runs (182 to 183 atoms): 453 to 1,572 s each on 16 vCPUs (AMD EPYC, AMD EPYC 9755, Intel Xeon, Intel Xeon Platinum 8488C).", "HSE06 single point with a search for lower states in our DFT code, 4 runs (182 to 183 atoms): 782 to 3,071 s each on 16 vCPUs (AMD EPYC, Intel Xeon).", "HISS single point with a search for lower states in our DFT code, 4 runs (182 to 183 atoms): 1,029 to 2,880 s each on 16 vCPUs (AMD EPYC, Intel Xeon).", "TASK single point with a search for lower states in our DFT code, 4 runs (182 to 183 atoms): 193 to 1,188 s each on 16 vCPUs (AMD EPYC, Intel Xeon).", "HSE06 relaxation in our DFT code (366 atoms): 61 s on one H200.", "HSE06 relaxation in our DFT code, 3 runs (365 atoms): 987 to 2,410 s each on 32 vCPUs (AMD EPYC, Intel Xeon)."]}